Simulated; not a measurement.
{"formula": "Os2B3", "space_group": "P6_3/mmc", "property": "electric field gradients and quadrupole couplings", "method": {"name": "r²SCAN", "program": "dft", "known_error": "These runs use's own PAW data, which differ from the ground state's."}, "notes": ["The gradients are for atoms at rest. Vzz is the tensor's principal value of largest size. A coupling is the size of eQVzz/h, for the isotope's tabulated quadrupole moment Q (Stone, IAEA, INDC(NDS)-0833, 2021). A site's number counts its element's sites in the structure's order.", "Spin–orbit coupling is left out, which can move the gradients at and beside Os. In our tests it moved some heavy elements' by next to nothing, and Bi's in Bi₂Se₃ by over half.", "We haven't compared a gradient at Os with measurement, so the known error doesn't cover it."], "values": {"sites": {"Os": {"Vzz_1e21_V_per_m2": -15.7, "asymmetry": 0.0, "Vzz_axis": "along c (towards a neighbouring B)", "isotope": "189Os", "quadrupole_coupling_size_MHz": 327, "highest_NQR_line_MHz": 164}, "B1": {"Vzz_1e21_V_per_m2": 0.16, "asymmetry": 0.0, "isotope": "11B", "quadrupole_coupling_size_MHz": 0.157, "highest_NQR_line_MHz": 0.079}, "B2": {"Vzz_1e21_V_per_m2": -0.55, "asymmetry": 0.0, "isotope": "11B", "quadrupole_coupling_size_MHz": 0.542, "highest_NQR_line_MHz": 0.271}}}, "structure": {"cell": {"a": 2.928, "c": 12.87}, "sites": [["Os", "4f", "1/3", "2/3", 0.6399], ["B", "2c", "1/3", "2/3", 0.25], ["B", "4f", "1/3", "2/3", 0.031]], "relaxed_in": "r²SCAN", "starting_structure": "a calculated one from the Materials Project"}, "ground_state": {"method": "r²SCAN", "program": "dft", "energy_above_hull_meV_per_atom": 0, "magnetic_order": "none"}, "notes_on_the_results": {"notes": ["By Löwdin's projections in the DFT code, Os's d orbitals hold 6.80 electrons, and dxy + dx²−y² − (dxz + dyz)/2 − dz² is +0.25, with z along the axis of Vzz. These counts move charge from anions to cations, so they compare only between sites with like neighbours, and to about 0.03 electron. A positive imbalance makes Vzz more positive, but uneven p orbitals, which aren't counted, often outweigh it.", "At B1 and B2, a coarser mesh of k-points may change the gradient by up to a quarter, or by 0.04 × 10²¹ V/m² where it is small."]}, "run_times": {"this_property": ["r²SCAN single point with electric field gradients (10 atoms, 5,488 k-points): 66 s on 4 vCPUs (Intel Xeon).", "r²SCAN single point with electric field gradients on a coarser k-mesh as a check (10 atoms, 2,420 k-points): 16 s on 4 vCPUs (Intel Xeon).", "r²SCAN single point (10 atoms, 1,156 k-points): 9 s on 4 vCPUs (AMD EPYC).", "Together these used 6.1 vCPU-minutes."]}}